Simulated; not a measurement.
{"fragment": "BH3", "formula": "BH3", "covered_by": "(CH3)3CN*, 5 in the cell, or 3.0 a nm²", "face": "Mo(321)", "about": "Part of a network of reactions for the thermal atomic layer deposition of Mo on itself. The slab was cut from the crystal at rev-vdW-DF2's lattice (a = 3.149 Å), and is 8.2 Å thick, with its lowest 45% of atoms held. It has narrow (110) terraces, between close-packed steps. In rev-vdW-DF2's tests of this slab with Cl, CO and an adatom, a finer k-mesh than the energies' moved an energy of adsorption by up to 0.02 eV (0.9%), a wider cell (where the site was the same) by 0.010 eV (0.5%), and more held layers by 0.007 eV (0.4%), where the percentages are of those energies' mean size.", "method": "Plane-wave PAW DFT in our DFT code. rev-vdW-DF2 made the structures and vibrations, from starts that learned potentials proposed, and r²SCAN+rVV10, optB88-vdW and RPBE are single points on those structures. optB88-vdW is close kin to rev-vdW-DF2, so their agreement shows little. RPBE has no dispersion, so it binds large fragments too weakly, to the slab and to each other. A star marks what is adsorbed. Energies are electronic, with no zero-point energy unless they say so. PET-MAD ran with D3 dispersion. The slab is Mo99, with its lowest 45 atoms held, in a cell of 1.67 nm² by 25 Å, with a dipole correction. Its k-mesh is 2×2 shifted for structures and 2×2 shifted for energies, which are extrapolated from a Gaussian smearing of 0.2 eV. Each energy had a search for lower electronic states. rev-vdW-DF2's also tested for a magnet, and the other methods have spin only where it found one. In a bond or a structure the slab's atoms are marked (s) and the layer's (l), and z is from the slab's highest atom under the layer alone. Atoms count as bonded within 1.22 times the sum of their covalent radii plus 0.1 Å, and hollows of different stacking aren't told apart. Wavenumbers are with the slab held still, so by the reduced mass the stretch of a bond to one of its atoms is too low, by up to about half where that atom is much the lighter. The layer is held still too, so the stretch of a heavy atom's bond to one of its light atoms can be several times too low. The layer's copies are spectators, and whatever the equation names is added to them. Every structure has that same count, which stay whole on the slab but are arranged anew, and its energy is taken against the layer alone, as its own search arranged it, which needn't be the lowest way. What is added can squeeze the spectators into the rest of a small cell, which can cost more than on a wide face at this coverage. Only a metal atom that is added, bare or in a complex, may bond to spectators, and not if one of its ligands is their like. Any other bond to one counts as another species, and so as another step. Whether such a layer would form, or last at a process's temperature, isn't tested here.", "the_layer_alone_in_rev-vdW-DF2": {"copies_by_their_bonds": {"N to 3 Mo": 4, "N to 2 Mo": 1}}, "known_errors": ["Against 9 binding energies of H, O and small molecules on Ru, Rh and Ir, derived from measurements, the mean absolute error was 0.33 eV (29% of the mean size) in rev-vdW-DF2, 0.49 (43%) in r²SCAN+rVV10, 0.33 (29%) in optB88-vdW and 0.29 (25%) in RPBE. In rev-vdW-DF2, all of them were too strong. RPBE's error is mostly that of NH₃ and two alkanes, which it binds too weakly or not at all. In rev-vdW-DF2, 7 differences between them of over 0.2 eV (0.61 on average) were 25% off, and 100% had the right sign. So rev-vdW-DF2 missed our pass mark (0.2 eV and 25%, with differences under 50% off and 85% right in sign). Trends between faces are barely tested. No measured case had a halogen, a precursor or a large ligand, or was on Mo or a compound.", "That check is of clean faces. Among spectators only two values were checked, water's binding among O on Ru and CO's barrier to burning among O on Rh (with 0.44 of a layer, against the measured 0.5), and the mean absolute error was 0.18 eV (20% of the mean size) in rev-vdW-DF2, 0.33 (37%) in r²SCAN+rVV10, 0.18 (21%) in optB88-vdW and 0.27 (30%) in RPBE. These are too few for a pass.", "A lower arrangement may exist. A fragment that is no step's reactant has seldom had such a start.", "Of 161 random states and tops on covered faces, a search twice as long from another seed found one lower by over 0.1 eV for 29 (18%), by 1.12 eV at most, and only a higher one for 25. It found one for 1 of the 2 that had none.", "In 14 random cases with no spin in the narrower cells, VASP's r²SCAN+rVV10 gave the saddles' heights over their two ends within 0.008 eV of this program's on average (1.0% of their mean size), and 0.04 eV at worst."], "search": "The learned potential PET-MAD relaxed 65 starts, and then 32 changes to the lowest. Another learned potential relaxed the lowest again. DFT relaxed 4 of the proposed structures.", "reaction": "BH3(g) → BH3*", "its_energy_eV": {"covered": {"rev-vdW-DF2": -3.12, "r²SCAN+rVV10": -3.37, "optB88-vdW": -2.88, "RPBE": -2.35, "range": "1.02 eV, 35% of their mean size (0.49 eV without RPBE)", "signs": "agree"}, "clean": {"rev-vdW-DF2": -2.88, "r²SCAN+rVV10": -3.12, "optB88-vdW": -2.64, "RPBE": -2.29}}, "rise_from_the_clean_face_eV": {"rev-vdW-DF2": -0.24, "r²SCAN+rVV10": -0.25, "optB88-vdW": -0.24, "RPBE": -0.06, "range": "0.19 eV, 96% of their mean size (0.01 eV without RPBE)", "signs": "agree"}, "in_rev-vdW-DF2": {"bonded": "B to 4 Mo; H to 1 Mo (×3)", "bonded_on_the_clean_face": "B to 4 Mo; H to 1 Mo (×3)", "bonds_to_the_slab_Å": {"B1–Mo(s)": [2.35, 2.36, 2.37, 2.42], "H2–Mo(s)": [2.0], "H3–Mo(s)": [1.98], "H4–Mo(s)": [1.89]}, "own_bonds_Å": {"B1–H2": 1.3, "B1–H3": 1.29, "B1–H4": 1.43}, "bader_charge_e": -0.89, "bader_charges_e": {"B1": 0.57, "H2": -0.52, "H3": -0.52, "H4": -0.42}, "work_function_eV": {"the_layer_alone": 3.49, "with_it": 3.49}, "wavenumbers_cm-1": "275 396 445 507 589 763 886 1021 1302 1362 1851 1920", "to_the_nearest_spectators_Å": ["H3–H(l) 2.47", "H3–H(l) 2.49", "H4–H(l) 2.59"], "structure_Å": "B1 0.00 0.00 0.30; H2 0.51 -0.67 1.29; H3 -0.23 1.12 0.90; H4 -1.34 -0.49 0.17; Mo(s) -0.92 -1.00 -1.61; Mo(s) 1.49 0.36 -1.58; Mo(s) -0.51 2.01 -0.85; Mo(s) 1.48 -1.80 -0.04; H(l) 1.55 2.42 2.02; H(l) -0.40 2.40 3.02; H(l) -3.00 0.50 1.89"}, "notes": ["Some of the clean face's values are from a cell of another width."], "run_times": ["a search for a fragment's layers with the learned potential PET-MAD (225 atoms): 6,111 s on 16 vCPUs (AMD EPYC).", "anneals by molecular dynamics, and relaxations with a learned potential, and not DFT (169 atoms): 160 s on one shared H100.", "relaxations with a learned potential, and not DFT, 2 runs (169 to 173 atoms): 2 to 3 s each on one shared H100.", "rev-vdW-DF2 relaxation of a slab in our DFT code, 9 runs (169 to 173 atoms): 235 to 699 s each on 16 vCPUs (AMD EPYC, Intel Xeon).", "rev-vdW-DF2 single point on a slab in our DFT code, with a search for lower electronic states, 6 runs (169 to 173 atoms): 108 to 2,146 s each on 16 vCPUs (Intel Xeon).", "a search for a fragment's poses with the learned potential PET-MAD (103 atoms): 218 s on 16 vCPUs (Intel Xeon).", "a search for a fragment's poses among spectators with the learned potential PET-MAD (173 atoms): 738 s on 16 vCPUs (AMD EPYC).", "r²SCAN+rVV10 single point on a slab in our DFT code, with a search for lower electronic states, 3 runs (169 to 173 atoms): 257 to 496 s each on 16 vCPUs (AMD EPYC, Intel Xeon).", "optB88-vdW single point on a slab in our DFT code, with a search for lower electronic states, 3 runs (169 to 173 atoms): 76 to 132 s each on 16 vCPUs (AMD EPYC, Intel Xeon).", "RPBE single point on a slab in our DFT code, with a search for lower electronic states, 3 runs (169 to 173 atoms): 79 to 147 s each on 16 vCPUs (AMD EPYC, Intel Xeon).", "rev-vdW-DF2 force constants of an adsorbate by finite differences in our DFT code (173 atoms): 1,202 s on 16 vCPUs (Intel Xeon)."]}